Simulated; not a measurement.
{"fragment": "CH3CHCH2", "formula": "C3H6", "face": "hexagonal MoSi₂(10-11)", "about": "Part of a network of reactions for the thermal atomic layer deposition of MoSi2 on itself. The slab was cut from the crystal at rev-vdW-DF2's lattice (a = 4.612, c = 6.600 Å), and is 6.8 Å thick, with its lowest 45% of atoms held and Si outermost. In rev-vdW-DF2 it had the lowest surface energy, by only 0.7%, of 24 endings of 6 low-index faces that aren't polar, each in its smallest cell, at chemical potentials midway between those of the film's equilibria with its two neighbouring solids. In rev-vdW-DF2's tests of this slab with Cl, CO and an adatom, a finer k-mesh than the energies' moved an energy of adsorption by up to 0.02 eV (1.5%), a wider cell (where the site was the same) by 0.02 eV (1.3%), and more held layers by 0.03 eV (2.0%), where the percentages are of those energies' mean size. The solid MoSi2 of a cycle's reactions is the usual form, against which this one's static energy is +0.028 eV an atom in rev-vdW-DF2. The film is taken to be this form of the crystal, though it may grow in another, or be amorphous.", "method": "Plane-wave PAW DFT. rev-vdW-DF2 made the structures and vibrations, from starts that learned potentials proposed, and r²SCAN+rVV10, optB88-vdW and RPBE are single points on those structures. optB88-vdW is close kin to rev-vdW-DF2, so their agreement shows little, and RPBE has no dispersion, so it binds large fragments too weakly. A star marks what is adsorbed. Each fragment is alone in its cell on a clean face, where a film that grows is crowded and rough. Energies are electronic, with no zero-point energy unless they say so. The slab is Mo18Si42, with its lowest 27 atoms held, in a cell of 1.07 nm² by 25 Å, with a dipole correction. Its k-mesh is 2×2 shifted for structures and 3×3 for energies, which are extrapolated from a Gaussian smearing of 0.2 eV. Each energy had a search for lower electronic states. rev-vdW-DF2's also tested for a magnet, and the other methods have spin only where it found one. Free molecules and solids were relaxed in rev-vdW-DF2 too, in cells and meshes of their own, and each method has one cutoff for them and the slab. Atoms count as bonded within 1.22 times the sum of their covalent radii plus 0.1 Å, and hollows of different stacking aren't told apart. Wavenumbers are with the slab held still, so by the reduced mass the stretch of a bond to one of its atoms is too low, by up to about half where that atom is much the lighter.", "search": "The learned potential PET-MAD relaxed 112 starts, which were made by docking it at random sites. It then tried 64 changes to the lowest. Another learned potential relaxed 144 more starts. DFT relaxed 5 of the proposed structures.", "known_errors": ["Against 9 binding energies of H, O and small molecules on Ru, Rh and Ir, derived from measurements, the mean absolute error was 0.33 eV (29% of the mean size) in rev-vdW-DF2, 0.49 (43%) in r²SCAN+rVV10, 0.33 (29%) in optB88-vdW and 0.29 (25%) in RPBE. In rev-vdW-DF2, all of them were too strong. RPBE's error is mostly that of NH₃ and two alkanes, which it binds too weakly or not at all. In rev-vdW-DF2, 7 differences between them of over 0.2 eV (0.61 on average) were 25% off, and 100% had the right sign. So rev-vdW-DF2 missed our pass mark (0.2 eV and 25%, with differences under 50% off and 85% right in sign). Trends between faces are barely tested. No measured case had a halogen, a precursor or a large ligand, or was on Mo or a compound.", "A random 75 early fragments were searched again, about three times as hard and from another seed. In rev-vdW-DF2 that found a state over 0.1 eV lower (3% of a mean formation energy) in 6 of them, by at most 0.8 eV. The larger ones among them had had about 50 to 65 starts on PET-MAD, where later ones have 112."], "adsorption_energy_eV": {"reaction": "CH3CHCH2(g) → CH3CHCH2*", "rev-vdW-DF2": -1.4, "r²SCAN+rVV10": -1.63, "optB88-vdW": -1.37, "RPBE": -0.7, "range": "0.93 eV, 73% of their mean size (0.26 eV without RPBE)", "signs": "agree"}, "formation_energy_eV": {"reaction": "3 CH4(g) → CH3CHCH2* + 3 H2(g)", "rev-vdW-DF2": 1.43, "r²SCAN+rVV10": 1.54, "optB88-vdW": 1.43, "RPBE": 2.34, "range": "0.91 eV, 54% of their mean size (0.11 eV without RPBE)", "signs": "agree"}, "desorption": {"about": "Whole, by detailed balance with an ideal gas, assuming that every collision sticks with no barrier, on 15 sites a nm². It may react sooner. The adsorbate's atoms vibrate harmonically on a rigid slab, with imaginary modes and those under 50 cm⁻¹ raised to that, which understates the entropy of what is loosely bound.", "°C": [200, 300, 400], "rev-vdW-DF2_zero_point_change_on_adsorbing_eV": 0.06, "free_energy_of_adsorption_at_10_Pa_eV": {"rev-vdW-DF2": [-0.04, 0.23, 0.51], "r²SCAN+rVV10": [-0.27, 0.0, 0.27], "optB88-vdW": [-0.01, 0.27, 0.54], "RPBE": [0.66, 0.94, 1.21]}, "log10_rate_constant_per_s": {"rev-vdW-DF2": [3.7, 6.1, 7.8], "r²SCAN+rVV10": [1.2, 4.1, 6.1], "optB88-vdW": [4.0, 6.4, 8.1], "RPBE": [11.2, 12.3, 13.1], "range": [10.0, 8.2, 7.0], "range_without_RPBE": [2.8, 2.3, 2.0]}}, "in_rev-vdW-DF2": {"bonded": "C to 1 Si (×2)", "bonds_to_the_slab_Å": {"C1–Si(s)": [1.91], "C4–Si(s)": [1.95]}, "own_bonds_Å": {"C1–H2": 1.1, "C1–H3": 1.1, "C1–C4": 1.54, "C4–H5": 1.1, "C4–C6": 1.53, "C6–H7": 1.1, "C6–H8": 1.1, "C6–H9": 1.1}, "bader_charge_e": -1.13, "bader_charges_e": {"C1": -0.66, "H2": 0.02, "H3": 0.03, "C4": -0.56, "H5": 0.01, "C6": 0.03, "H7": 0.0, "H8": -0.0, "H9": -0.0}, "work_function_eV": {"clean": 5.07, "with_it": 4.53}, "largest_move_of_a_slab_atom_Å": 0.28, "wavenumbers_cm-1": "57 130 159 249 253 348 461 592 677 863 939 995 1031 1051 1135 1180 1277 1355 1373 1436 1438 2916 2920 2939 2969 2982 2992", "poses_and_their_eV_above_it_on_the_structures_mesh": [["C to 1 Si (×2)", 0.0], ["C to 1 Si (×2)", 0.02], ["C to 1 Si (×2)", 0.05]], "structure_Å": "C1 0.00 0.00 1.68; H2 -0.10 0.80 2.44; H3 -0.82 -0.72 1.86; C4 1.36 -0.71 1.76; H5 2.14 0.02 2.03; C6 1.38 -1.88 2.74; H7 0.64 -2.64 2.46; H8 1.15 -1.53 3.76; H9 2.37 -2.37 2.77; Si(s) -0.27 0.73 -0.06; Si(s) 1.84 -1.28 -0.04"}, "run_times": ["a search for a fragment's poses with the learned potential PET-MAD (69 atoms): 312 s on 16 vCPUs (AMD EPYC).", "relaxations with a learned potential, and not DFT (69 atoms): 30 s on one shared H100.", "rev-vdW-DF2 relaxation of a slab, 6 runs (60 to 69 atoms): 35 to 143 s each on 16 vCPUs (AMD EPYC, Intel Xeon).", "rev-vdW-DF2 single point on a slab, with a search for lower electronic states, 3 runs (60 to 69 atoms): 21 to 362 s each on 16 vCPUs (AMD EPYC, Intel Xeon).", "r²SCAN+rVV10 single point on a slab, with a search for lower electronic states, 2 runs (60 to 69 atoms): 94 to 119 s each on 16 vCPUs (Intel Xeon).", "optB88-vdW single point on a slab, with a search for lower electronic states, 2 runs (60 to 69 atoms): 38 to 89 s each on 16 vCPUs (AMD EPYC, Intel Xeon).", "RPBE single point on a slab, with a search for lower electronic states, 2 runs (60 to 69 atoms): 33 to 42 s each on 16 vCPUs (Intel Xeon).", "rev-vdW-DF2 force constants of an adsorbate by finite differences in the DFT code, 2 runs (69 atoms): 206 to 286 s each on 16 vCPUs (AMD EPYC)."]}